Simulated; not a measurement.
{"series": "Mo(Cp)* → Mo* + (Cp)* (Cp is cyclopentadienyl, C5H5), on the clean faces of conductors", "what_changes": "the face", "about": "These values are gathered from the members' own records, and the series may have further members that aren't given here. A pair of members is compared in the methods that have both. The methods disagree on it if two put it in opposite orders, each by more than any stated margin, and it's otherwise too close to tell if one is within that margin. Signs are counted likewise. A percentage is null where the mean size is within the margin. Agreement between methods doesn't show that they're right.", "quantities": [{"quantity": "the reaction's energy, in eV", "methods_and_checks": ["Plane-wave PAW DFT. rev-vdW-DF2 made the structures and vibrations, from starts that learned potentials proposed, and r²SCAN+rVV10, optB88-vdW and RPBE are single points on those structures. optB88-vdW is close kin to rev-vdW-DF2, so their agreement shows little, and RPBE has no dispersion, so it binds large fragments too weakly. A star marks what is adsorbed. Each fragment is alone in its cell on a clean face, where a film that grows is crowded and rough. Energies are electronic, with no zero-point energy unless they say so. Against 9 binding energies of H, O and small molecules on Ru, Rh and Ir, derived from measurements, the mean absolute error was 0.33 eV (29% of the mean size) in rev-vdW-DF2, 0.49 (43%) in r²SCAN+rVV10, 0.33 (29%) in optB88-vdW and 0.29 (25%) in RPBE. In rev-vdW-DF2, all of them were too strong. RPBE's error is mostly that of NH₃ and two alkanes, which it binds too weakly or not at all. In rev-vdW-DF2, 7 differences between them of over 0.2 eV (0.61 on average) were 25% off, and 100% had the right sign. So rev-vdW-DF2 missed our pass mark (0.2 eV and 25%, with differences under 50% off and 85% right in sign). Trends between faces are barely tested. No measured case had a halogen, a precursor or a large ligand, or was on Mo or a compound. In all 26 whole reactions that were checked against tabulated enthalpies (of metal halides, carbonyls and RuO₄), all four methods put the way from the gaseous precursor to the film too far uphill, by a mean 1.6 to 1.9 eV a molecule (47% to 57% of the mean size). Their spread doesn't show this error, and how it's shared among the steps is unknown."], "members": [{"member": "Mo(110)", "note": "Mo(Cp)* has a ring that lies on the slab, and holds its Mo by only one carbon, so it's well on the way to splitting.", "rev-vdW-DF2": -0.03, "r²SCAN+rVV10": -0.05, "optB88-vdW": -0.07, "RPBE": -0.12}, {"member": "Mo(111)", "rev-vdW-DF2": 0.5, "r²SCAN+rVV10": 0.59, "optB88-vdW": 0.47, "RPBE": 0.7}, {"member": "Mo(321)", "rev-vdW-DF2": -0.15, "r²SCAN+rVV10": -0.15, "optB88-vdW": -0.34, "RPBE": -0.66}, {"member": "Mo₃Si(110)", "rev-vdW-DF2": 2.14, "r²SCAN+rVV10": 2.29, "optB88-vdW": 2.08, "RPBE": 2.23}, {"member": "Mo₅Si₃(110)", "rev-vdW-DF2": 2.59, "r²SCAN+rVV10": 2.72, "optB88-vdW": 2.57, "RPBE": 2.71}, {"member": "hexagonal MoSi₂(10-11)", "rev-vdW-DF2": 2.17, "r²SCAN+rVV10": 2.43, "optB88-vdW": 2.08, "RPBE": 2.24}, {"member": "tetragonal MoSi₂(110)", "rev-vdW-DF2": 1.72, "r²SCAN+rVV10": 1.94, "optB88-vdW": 1.78, "RPBE": 2.26}, {"member": "tetragonal MoSi₂(112)", "note": "(Cp)* moves an atom of the slab by 1.29 Å, so it doesn't simply lie on the face as that was cut.", "rev-vdW-DF2": 2.3, "r²SCAN+rVV10": 2.46, "optB88-vdW": 2.18, "RPBE": 2.31}, {"member": "β-Mo₂N(001)", "rev-vdW-DF2": 0.76, "r²SCAN+rVV10": 1.05, "optB88-vdW": 0.88, "RPBE": 1.62}], "agreement": {"margin": 0.05, "all methods but RPBE": {"on_each_member's_sign": {"agree": 8, "disagree": 0, "too_close_to_tell": 1}, "on_each_pair's_order": {"agree": 34, "disagree": 0, "too_close_to_tell": 2}}, "all methods": {"on_each_member's_sign": {"agree": 8, "disagree": 0, "too_close_to_tell": 1}, "on_each_pair's_order": {"agree": 31, "disagree": 0, "too_close_to_tell": 5}}, "r²SCAN+rVV10 against rev-vdW-DF2": {"on_each_member's_sign": {"agree": 8, "disagree": 0, "too_close_to_tell": 1}, "on_each_pair's_order": {"agree": 34, "disagree": 0, "too_close_to_tell": 2}, "mean_difference": 0.142, "mean_absolute_difference_as_percent_of_the_mean_size": 10.7, "mean_absolute_difference_in_changes_between_members_as_percent_of_their_mean_size": 10.2}, "optB88-vdW against rev-vdW-DF2": {"on_each_member's_sign": {"agree": 8, "disagree": 0, "too_close_to_tell": 1}, "on_each_pair's_order": {"agree": 35, "disagree": 0, "too_close_to_tell": 1}, "mean_difference": -0.0411, "mean_absolute_difference_as_percent_of_the_mean_size": 5.9, "mean_absolute_difference_in_changes_between_members_as_percent_of_their_mean_size": 8.6}, "RPBE against rev-vdW-DF2": {"on_each_member's_sign": {"agree": 8, "disagree": 0, "too_close_to_tell": 1}, "on_each_pair's_order": {"agree": 32, "disagree": 0, "too_close_to_tell": 4}, "mean_difference": 0.143, "mean_absolute_difference_as_percent_of_the_mean_size": 20.1, "mean_absolute_difference_in_changes_between_members_as_percent_of_their_mean_size": 34.4}}}, {"quantity": "the barrier, as the rise from the reactants to the highest of them, the top and the products, in eV", "methods_and_checks": ["Plane-wave PAW DFT. rev-vdW-DF2 made the structures and vibrations, from starts that learned potentials proposed, and r²SCAN+rVV10, optB88-vdW and RPBE are single points on those structures. optB88-vdW is close kin to rev-vdW-DF2, so their agreement shows little, and RPBE has no dispersion, so it binds large fragments too weakly. A star marks what is adsorbed. Each fragment is alone in its cell on a clean face, where a film that grows is crowded and rough. Energies are electronic, with no zero-point energy unless they say so. Against 15 barriers of small molecules on Ru, Rh, Ir and NiAl, derived from measurements (three are those of functionals that match molecular beams, one of them RPBE), the mean absolute error was 0.41 eV (46% of the mean size) in rev-vdW-DF2, 0.50 (55%) in r²SCAN+rVV10, 0.35 (39%) in optB88-vdW and 0.16 (18%) in RPBE. On average rev-vdW-DF2 put the 7 from the gas 0.56 eV (77%) too low, the 5 splittings on the surface 0.29 eV (31%) too low and the 3 recombinations 0.28 eV (22%) too high. In rev-vdW-DF2, 29 differences between them of over 0.2 eV (0.87 on average) were 58% off, and 86% had the right sign. So rev-vdW-DF2 missed our pass mark (0.2 eV and 25%, with differences under 50% off and 85% right in sign). RPBE met it. Trends between faces are barely tested. No measured case had a halogen, a precursor or a large ligand, or was on Mo or a silicide. In all 26 whole reactions that were checked against tabulated enthalpies (of metal halides, carbonyls and RuO₄), all four methods put the way from the gaseous precursor to the film too far uphill, by a mean 1.6 to 1.9 eV a molecule (47% to 57% of the mean size). Their spread doesn't show this error, and how it's shared among the steps is unknown."], "members": [{"member": "Mo(110)", "note": "Mo(Cp)* has a ring that lies on the slab, and holds its Mo by only one carbon, so it's well on the way to splitting.", "rev-vdW-DF2": 0.15, "r²SCAN+rVV10": 0.18, "optB88-vdW": 0.11, "RPBE": 0.11}, {"member": "Mo(111)", "rev-vdW-DF2": 1.16, "r²SCAN+rVV10": 1.23, "optB88-vdW": 1.19, "RPBE": 1.56}, {"member": "Mo(321)", "r²SCAN+rVV10": 0.43, "optB88-vdW": 0.25, "RPBE": 0.13}, {"member": "Mo₃Si(110)", "rev-vdW-DF2": 2.56, "r²SCAN+rVV10": 2.78, "optB88-vdW": 2.5, "RPBE": 2.75}, {"member": "Mo₅Si₃(110)", "note": "On a rigid slab the saddle has no imaginary mode, so its lowest one is left out of the rates. ", "rev-vdW-DF2": 3.09, "r²SCAN+rVV10": 3.33, "optB88-vdW": 3.0, "RPBE": 3.37}, {"member": "hexagonal MoSi₂(10-11)", "note": "On the lowest proposed path DFT couldn't converge this step's saddle, so the barrier is only an estimate, which may be too high or too low.", "rev-vdW-DF2": 2.53, "r²SCAN+rVV10": 2.6, "optB88-vdW": 2.5, "RPBE": 2.64}, {"member": "tetragonal MoSi₂(110)", "rev-vdW-DF2": 2.09, "r²SCAN+rVV10": 2.34, "optB88-vdW": 2.19, "RPBE": 2.66}, {"member": "tetragonal MoSi₂(112)", "note": "(Cp)* moves an atom of the slab by 1.29 Å, so it doesn't simply lie on the face as that was cut. ", "rev-vdW-DF2": 2.95, "r²SCAN+rVV10": 3.18, "optB88-vdW": 2.81, "RPBE": 3.0}, {"member": "β-Mo₂N(001)", "note": "On the lowest proposed path DFT found no saddle, and its products relaxed straight back to the reactants. The path may rise further, so the barrier is a lower bound for it.", "rev-vdW-DF2": 1.07, "r²SCAN+rVV10": 1.22, "optB88-vdW": 1.07, "RPBE": 1.62}]}]}